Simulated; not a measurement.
{"formula": "Th3GeSe2", "space_group": "Immm", "property": "band gap", "method": {"name": "HSE06, without phonons or spin–orbit coupling", "program": "dft", "known_error": "In our tests HSE06 closed several narrow gaps, of up to 0.3 eV, and an optical one of 0.75 eV. A zero can also be false where the real crystal has a lower symmetry."}, "notes": ["The calculation keeps the crystal's symmetry, so it could miss a gap that needs orbitals or charges to order, or atoms to pair."], "structure": {"cell": {"a": 4.266, "b": 5.968, "c": 12.599}, "sites": [["Th", "2a", 0, 0, 0], ["Th", "4i", 0, 0, 0.338], ["Ge", "2d", 0.5, 0, 0.5], ["Se", "4j", 0.5, 0, 0.167]], "relaxed_in": "r²SCAN+rVV10", "starting_structure": "a calculated one from the Alexandria database"}, "values": {"band_gap_eV": 0.0, "band_gap_with_spin_orbit_eV": null}, "ground_state": {"method": "r²SCAN+rVV10", "program": "dft", "energy_above_hull_meV_per_atom": 0, "band_gap_eV": 0.0, "band_gap_with_spin_orbit_eV": 0.0, "magnetic_order": "none"}, "notes_on_the_results": {"notes": ["HSE06 with spin–orbit coupling wasn't run, since so plain a metal would have no gap with it either."]}, "run_times": {"this_property": ["HSE06 single point with band energies (6 atoms, 135 k-points, bands at 9 k-points): 59 s on 16 vCPUs (Intel Xeon)."]}}